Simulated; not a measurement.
{"formula": "Hf3NiPdAuAl3", "space_group": "P-6", "property": "orbital make-up of the electronic states", "method": {"name": "r²SCAN, with Löwdin's projections of the states", "program": "our DFT code", "known_error": "In our tests on 61 crystals, our DFT code and VASP agreed within 0.05 eV on a centre and 1 point on a share nine times in ten, but another choice of orbitals often changes a share by 10 to 60% of itself, and typically moves a centre by 0.1 eV, or by 0.3 for an early metal's d and 0.7 for a metal's p."}, "notes": ["Our DFT code projects the states on free atoms' orbitals, made orthogonal by Löwdin's method, and our own script averages over energy, so counts and shares are approximate.", "A shell's centre is the mean energy of the middle 80% of its filled states, over all its element's atoms, and its marks are the means around their 10% and 90% points. Its count includes its share of the bonds, so a formally empty shell has one too.", "Energies are from the Fermi level, and states are counted down to −12 eV, or −17 for Hf 5d and Al 3p. A shell may have gaps between its marks, so its centre is a mean and needn't be a level. Weight in a distant band can pull a mark far out, and the centre too.", "Densities of states are of both spins, and are converged to about 5%, except beside narrow peaks and in dips. Those at the Fermi level are averaged over about 0.1 eV, so beside a steep edge they take in its tail.", "The rest of the states lies in shells that aren't named, such as most elements' outer s, or in no orbital, as between the atoms. Most metals' empty p shells aren't projected on, so their neighbours' counts and shares take in part of that weight.", "These states are calculated without spin–orbit coupling, which would split Au 5d and Hf 5d."], "values": {"filled_shells": {"Hf 5d": {"electrons_per_atom": 3.0, "centre_eV": -2.67, "lower_mark_eV": -6.2, "upper_mark_eV": -0.4}, "Ni 3d": {"electrons_per_atom": 8.9, "centre_eV": -2.56, "lower_mark_eV": -3.5, "upper_mark_eV": -1.3}, "Pd 4d": {"electrons_per_atom": 9.1, "centre_eV": -4.4, "lower_mark_eV": -5.3, "upper_mark_eV": -3.0}, "Au 5d": {"electrons_per_atom": 9.4, "centre_eV": -6.01, "lower_mark_eV": -6.7, "upper_mark_eV": -4.5}, "Al 3p": {"electrons_per_atom": 2.5, "centre_eV": -3.3, "lower_mark_eV": -7.0, "upper_mark_eV": -0.7}}, "states_at_the_fermi_level_per_eV_per_atom": 0.29, "mean_states_per_eV_per_atom_in_ranges_from_the_fermi_level": {"−1.5 to 0 eV": 0.6, "−0.3 to 0 eV": 0.4, "0 to 0.3 eV": 0.33, "0 to 1.5 eV": 0.57}, "shares_at_the_fermi_level_percent": {"Hf 5d": 55, "Al 3p": 19, "Ni 3d": 6, "Pd 4d": 5, "Au 5d": 3, "the rest": 12}, "states_at_the_fermi_level_per_eV_per_atom_of_its_element": {"Hf 5d": 0.48, "Ni 3d": 0.17, "Pd 4d": 0.14, "Au 5d": 0.071, "Al 3p": 0.17}}, "structure": {"cell": {"a": 6.953, "c": 3.656}, "sites": [["Hf", "3j", 0.0094, 0.4005, 0], ["Ni", "1a", 0, 0, 0], ["Pd", "1d", "1/3", "2/3", 0.5], ["Au", "1f", "2/3", "1/3", 0.5], ["Al", "3k", 0.2393, 0.2388, 0.5]], "relaxed_in": "r²SCAN", "starting_structure": "a calculated one from the Open Quantum Materials Database"}, "ground_state": {"method": "r²SCAN", "program": "our DFT code", "energy_above_hull_meV_per_atom": 24, "magnetic_order": "none"}, "notes_on_the_results": {"notes": ["Within 1.5 eV of the Fermi level the density of states, per eV and atom and averaged over about 0.1 eV, is highest (0.80) at +0.95 eV. Within 1.5 eV of the Fermi level it is lowest (0.29) at the Fermi level."]}, "run_times": {"this_property": ["Our DFT code, r²SCAN single point with density of states (9 atoms, 360 k-points, 2,178-point k-mesh for the density of states): 30 s on 16 vCPUs (AMD EPYC)."]}}